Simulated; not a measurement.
{"formula": "Rb2Cd2Te2S", "space_group": "C2/m", "property": "Bader charges", "method": {"name": "r²SCAN+rVV10, with Bader's analysis of the density", "program": "our DFT code", "known_error": "In our tests on over 100 crystals, our DFT code's and VASP's mean charges of an element differed by 0.01 e in the median, and by about 0.3 e at most, in perchlorates, where our DFT code's match a calculation with all the electrons."}, "notes": ["A Bader charge is not an oxidation state: in a salt it's usually smaller, and in an alloy it also counts how the atoms share the space.", "Our own script averages the atoms' charges, and gives any maximum of the density on a bond between two like atoms of a non-metal or metalloid to those atoms.", "The values leave out spin–orbit coupling.", "The remaining notes are on the crystal's structure and ground state.", "The gap in r²SCAN+rVV10 is typically 20 to 30% too narrow, by our tests.", "With spin–orbit coupling a gap in r²SCAN+rVV10 is usually too narrow, so it needn't be nearer the real one than the gap without."], "values": {"mean_charges_e": {"Rb": 0.8, "Cd": 0.67, "Te": -0.88, "S": -1.19}, "mean_basin_volumes_Å3": {"Rb": 29.8, "Cd": 22.7, "Te": 50.7, "S": 34.1}}, "structure": {"cell": {"a": 14.505, "b": 4.582, "c": 8.485, "beta": 121.46}, "sites": [["Rb", "4i", 0.4461, 0, 0.6903], ["Cd", "4i", 0.1898, 0, 0.0766], ["Te", "4i", 0.1851, 0, 0.7252], ["S", "2a", 0, 0, 0]], "relaxed_in": "r²SCAN+rVV10", "starting_structure": "a calculated one from the Alexandria database"}, "ground_state": {"method": "r²SCAN+rVV10", "program": "our DFT code", "energy_above_hull_meV_per_atom": 3, "magnetic_order": "none"}, "run_times": {"this_property": ["Our DFT code, r²SCAN+rVV10 single point with Bader charges (7 atoms, 189 k-points): 50 s on 4 vCPUs (Intel Xeon)."]}}